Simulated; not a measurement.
{"formula": "InGaAl2Br8", "space_group": "P-3m1", "property": "orbital make-up of the electronic states", "method": {"name": "r²SCAN+rVV10, with Löwdin's projections of the states", "program": "our DFT code", "known_error": "In our tests on 61 crystals, our DFT code and VASP agreed within 0.05 eV on a centre and 1 point on a share nine times in ten, but another choice of orbitals often changes a share by 10 to 60% of itself, and typically moves a centre by 0.1 eV, or by 0.3 for an early metal's d and 0.7 for a metal's p."}, "notes": ["Our DFT code projects the states on free atoms' orbitals, made orthogonal by Löwdin's method, and our own script averages over energy, so counts and shares are approximate.", "A shell's centre is the mean energy of the middle 80% of its filled states, over all its element's atoms, and its marks are the means around their 10% and 90% points. Its count includes its share of the bonds, so a formally empty shell has one too.", "Energies are from the valence-band top, and states are counted down to −17 eV. A shell may have gaps between its marks, so its centre is a mean and needn't be a level. Weight in a distant band can pull a mark far out, and the centre too.", "The shares of the highest filled and the lowest empty state are means over any states that are degenerate with them. Those within 0.3 eV can differ, since a flatter band nearby can outweigh that state.", "These states are calculated without spin–orbit coupling, which would split Br 4p and In 5p.", "The remaining notes are on the crystal's structure and ground state.", "The gap of a halide in r²SCAN+rVV10 is typically 25 to 35% too narrow, by our tests."], "caution": "Some of these results are doubtful; see the notes after them.", "values": {"filled_shells": {"In 5s": {"electrons_per_atom": 2.0, "centre_eV": -1.85, "lower_mark_eV": -3.8, "upper_mark_eV": -0.1}, "In 5p": {"electrons_per_atom": 0.7, "centre_eV": null, "lower_mark_eV": null, "upper_mark_eV": -1.6}, "Ga 4s": {"electrons_per_atom": 1.9, "centre_eV": -3.07, "lower_mark_eV": -5.6, "upper_mark_eV": -0.6}, "Ga 4p": {"electrons_per_atom": 0.8, "centre_eV": null, "lower_mark_eV": null, "upper_mark_eV": -1.6}, "Al 3p": {"electrons_per_atom": 1.5, "centre_eV": null, "lower_mark_eV": null, "upper_mark_eV": -2.1}, "Br 4p": {"electrons_per_atom": 5.4, "centre_eV": -1.94, "lower_mark_eV": -4.0, "upper_mark_eV": -0.9}}, "shares_within_0.3_eV_of_the_valence_band_top_percent": {"Br 4p": 56, "In 5s": 38, "Ga 4s": 5, "Al 3p": 1, "the rest": 1}, "shares_within_0.3_eV_of_the_conduction_band_bottom_percent": {"Ga 4p": 45, "Br 4p": 8, "In 5p": 2, "Al 3p": 2, "the rest": 43}, "shares_of_the_highest_filled_state_percent": {"Br 4p": 58, "In 5s": 33, "Ga 4s": 8, "the rest": 1}, "shares_of_the_lowest_empty_state_percent": {"Ga 4p": 40, "Br 4p": 7, "In 5p": 4, "Al 3p": 2, "the rest": 47}}, "structure": {"cell": {"a": 7.52, "c": 9.47}, "sites": [["In", "1a", 0, 0, 0], ["Ga", "1b", 0, 0, 0.5], ["Al", "2d", "1/3", "2/3", 0.1821], ["Br", "2d", "1/3", "2/3", 0.942], ["Br", "6i", 0.1673, 0.8327, 0.271]], "relaxed_in": "r²SCAN+rVV10", "starting_structure": "a calculated one from the Alexandria database"}, "ground_state": {"method": "r²SCAN+rVV10", "program": "our DFT code", "energy_above_hull_meV_per_atom": 75, "magnetic_order": "none"}, "notes_on_the_results": {"notes": ["Part of In 5p lies far down, among the s bands, which pull its lower mark down to −14.5 eV, and can pull its centre too, which comes out at −3.81 eV, so neither is given as a value.", "Part of Ga 4p lies far down, among the s bands, which pull its lower mark down to −14.5 eV, and can pull its centre too, which comes out at −4.82 eV, so neither is given as a value.", "Part of Al 3p lies far down, among the s bands, which pull its lower mark down to −14.4 eV, and can pull its centre too, which comes out at −6.80 eV, so neither is given as a value.", "The rest of the states lies in shells that aren't named, such as most elements' outer s, or in no orbital, as between the atoms. At the conduction-band bottom it is so large that the named shells are a poor description."]}, "run_times": {"this_property": ["Our DFT code, r²SCAN+rVV10 single point with density of states (12 atoms, 48 k-points, 486-point k-mesh for the density of states): 30 s on 16 vCPUs (Intel Xeon)."]}}